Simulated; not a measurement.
{"formula": "NiRuZnGe", "space_group": "Pmmm", "property": "electric field gradients and quadrupole couplings", "method": {"name": "r²SCAN", "program": "our DFT code", "known_error": "In our tests on 74 crystals, 83 quadrupole couplings of various elements lay typically 10% from the measured ones, and within 25% four times in five, though small ones can be far off."}, "notes": ["The gradients are for atoms at rest. Vzz is the tensor's principal value of largest size. A coupling is the size of eQVzz/h, for the isotope's tabulated quadrupole moment Q (Stone, IAEA, INDC(NDS)-0833, 2021).", "The gradient at Ni is less sure than the known error says. In our repeats of gradients over 0.3 × 10²¹ V/m² that passed our other checks, our DFT code's and VASP's sizes differed by over a quarter at 17 of 48 sites of Ni and 12 of 44 of Ir, against 4% of all others."], "caution": "Some of these results are doubtful; see the notes after them.", "structure": {"cell": {"a": 3.046, "b": 4.038, "c": 4.131}, "sites": [["Ni", "1a", 0, 0, 0], ["Ru", "1g", 0, 0.5, 0.5], ["Zn", "1f", 0.5, 0.5, 0], ["Ge", "1d", 0.5, 0, 0.5]], "relaxed_in": "r²SCAN", "starting_structure": "a calculated one from the Alexandria database"}, "values": {"sites": {"Ni": {"Vzz_1e21_V_per_m2": -3.16, "asymmetry": 0.39, "isotope": "61Ni", "quadrupole_coupling_size_MHz": 12.4, "highest_NQR_line_MHz": 6.35}, "Ru": {"Vzz_1e21_V_per_m2": -5.23, "asymmetry": 0.5, "isotope": "101Ru", "quadrupole_coupling_size_MHz": 58.1, "highest_NQR_line_MHz": 16.7}, "Zn": {"Vzz_1e21_V_per_m2": 4.08, "asymmetry": 0.7, "Vzz_axis": "along b", "isotope": "67Zn", "quadrupole_coupling_size_MHz": 12.0, "highest_NQR_line_MHz": 3.34}, "Ge": {"Vzz_1e21_V_per_m2": -7.85, "asymmetry": 0.55, "isotope": "73Ge", "quadrupole_coupling_size_MHz": 37.2, "highest_NQR_line_MHz": 6.05}}}, "ground_state": {"method": "r²SCAN", "program": "our DFT code", "energy_above_hull_meV_per_atom": 72, "magnetic_order": "none"}, "notes_on_the_results": {"notes": ["At Ni, Ru and Ge, a coarser mesh of k-points may change the gradient by up to a quarter, or by 0.04 × 10²¹ V/m² where it is small."]}, "run_times": {"this_property": ["Our DFT code, r²SCAN single point with electric field gradients, 2 runs (4 atoms): 33 s (7,448 k-points) and 86 s (19,760 k-points) on 16 vCPUs (Intel Xeon)."]}}